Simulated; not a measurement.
{"formula": "CsHS2O7", "space_group": "P-1", "property": "elastic stiffness", "method": {"name": "r²SCAN, from the stresses under strains of about 1% with the atoms relaxed, at 0 K", "program": "dft", "known_error": "In our tests of r²SCAN on semiconductors and insulators without moments, the bulk modulus was typically 6% from the measured one (167 crystals), and the shear modulus 4%, mostly too high (57)."}, "notes": ["The constants are the independent ones, in Voigt's notation, with x along a and y in the plane of a and b.", "The first three moduli are a polycrystal's, as Hill's means of Reuss's and Voigt's bounds, and they give the sound speeds and the Debye temperature. The hydrostatic bulk modulus is a single crystal's, in the limit of zero pressure. The minimum conductivity is Cahill's estimate of what vibrations alone would carry in the same solid fully disordered, at high temperature, and isn't the crystal's.", "An elastically stable crystal can still have unstable vibrations.", "The remaining notes are on the crystal's structure and ground state.", "The gap in r²SCAN is typically 20 to 30% too narrow, by our tests."], "caution": "Some of these results are doubtful; see the notes after them.", "structure": {"cell": {"a": 5.422, "b": 7.992, "c": 8.808, "alpha": 93.66, "beta": 103.41, "gamma": 106.1}, "sites": [["Cs", "2i", 0.202, 0.3117, 0.1364], ["H", "2i", 0.1856, 0.8902, 0.3453], ["S", "2i", 0.1506, 0.3056, 0.6175], ["S", "2i", 0.482, 0.1383, 0.8208], ["O", "2i", 0.1001, 0.8534, 0.4339], ["O", "2i", 0.157, 0.4047, 0.7606], ["O", "2i", 0.1847, 0.3893, 0.4831], ["O", "2i", 0.2399, 0.0318, 0.849], ["O", "2i", 0.3524, 0.9589, 0.2282], ["O", "2i", 0.3731, 0.7085, 0.0641], ["O", "2i", 0.3903, 0.2202, 0.6521]], "relaxed_in": "r²SCAN", "starting_structure": "a calculated one from the Materials Project"}, "values": {"bulk_modulus_GPa": 11.9, "shear_modulus_GPa": 5.9, "young_modulus_GPa": 15.2, "poisson_ratio": 0.29, "elastically_stable": true, "elastic_constants_GPa": {"C11": 29.7, "C12": 7.4, "C13": 8.7, "C22": 24.3, "C23": 4.5, "C33": 16.4, "C44": 4.9, "C55": 5.5, "C66": 7.3, "C14": -3.0, "C15": -0.6, "C16": 1.0, "C24": -0.4, "C25": 1.6, "C26": 1.0, "C34": 0.4, "C35": -1.6, "C36": -0.7, "C45": -0.9, "C46": 1.2, "C56": -3.1}, "density_g_per_cm3": 2.91, "hydrostatic_bulk_modulus_GPa": 11.3, "bulk_modulus_bounds_GPa": [11.3, 12.4], "shear_modulus_bounds_GPa": [4.9, 6.9], "universal_anisotropy_index": 2.1, "bulk_over_shear_modulus": 2.01, "young_moduli_along_x_y_z_GPa": [21.5, 20.5, 12.0], "linear_compressibilities_along_x_y_z_per_TPa": [14.1, 27.7, 46.6], "longitudinal_sound_speed_km_per_s": 2.6, "transverse_sound_speed_km_per_s": 1.42, "mean_sound_speed_km_per_s": 1.59, "debye_temperature_K": 187, "minimum_lattice_thermal_conductivity_W_per_m_K": 0.48}, "ground_state": {"method": "r²SCAN", "program": "dft", "energy_above_hull_meV_per_atom": 0, "magnetic_order": "none"}, "notes_on_the_results": {"notes": ["The crystal is so anisotropic that its polycrystal's shear modulus, and what follows from that, is only a rough guide."]}, "run_times": {"this_property": ["r²SCAN relaxation in a fixed cell for the elastic constants, 13 runs (22 atoms, 60 k-points): from 11 s (2 steps) to 46 s (11 steps) on 16 vCPUs (AMD EPYC), summing to 7.2 min."]}}